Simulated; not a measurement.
{"formula": "Sr2HfO4", "space_group": "I4/mmm", "property": "point defect", "of": {"defect": "interstitial Hf"}, "method": {"name": "r²SCAN supercell at one k-point, searched from several starting structures in PBEsol, corrected for its size, and set against HSE06's band edges", "program": "VASP 6.6.1, with our DFT code for the band edges and the permittivity, and pydefect 0.10.1 for the correction"}, "notes": ["The remaining notes are on the crystal's structure and ground state.", "The gap in r²SCAN is typically 20 to 30% too narrow, by our tests."], "caution": "Some of these results are doubtful; see the notes after them.", "values": {"host_band_gap_eV": 5.27, "stable_charges": [4, 2], "further_charges_may_be_stable": true, "transition_levels": [{"charges": "+4/+2", "above_valence_band_eV": 3.91, "below_conduction_band_eV": 1.36}], "formation_energy_with_fermi_level_at_valence_band_top_eV": {"+4": -11.33, "+3": -7.38, "+2": -3.52}, "formation_energy_with_fermi_level_in_mid_gap_eV": -0.8, "growth_for_these_energies": {"favours_the_defect": "most", "chemical_potentials_from_elements_at_0_K_eV": {"Hf": -0.41}, "in_equilibrium_with": ["the phases into which the crystal would decompose, in its place", "elemental Sr", "solid SrO from the Materials Project", "solid SrHfO₃ from the Materials Project"]}, "opposite_growth": {"chemical_potentials_from_elements_at_0_K_eV": {"Hf": -10.11}, "in_equilibrium_with": ["the phases into which the crystal would decompose, in its place", "O₂ gas at 1000 K and 1 bar", "solid SrO from the Materials Project", "solid SrHfO₃ from the Materials Project"], "adds_to_formation_energy_eV": 9.7}, "capture_of_a_carrier": {"charge_before": 2, "captures": "hole", "zero_phonon_line_eV": 3.86, "relaxation_energy_eV": 1.15, "mean_phonon_energy_meV": null, "huang_rhys_factor": null, "classical_barrier_to_nonradiative_capture_eV": null, "emission_peak_if_radiative_eV": 2.71, "emission_width_at_300_K_eV": null}}, "structure": {"cell": {"a": 4.09, "c": 12.745}, "sites": [["Sr", "4e", 0, 0, 0.3526], ["Hf", "2a", 0, 0, 0], ["O", "4c", 0, 0.5, 0], ["O", "4e", 0, 0, 0.1643]], "relaxed_in": "r²SCAN", "starting_structure": "a calculated one from the Materials Project"}, "ground_state": {"method": "r²SCAN", "program": "our DFT code", "energy_above_hull_meV_per_atom": 25, "magnetic_order": "none"}, "notes_on_the_results": {"notes": ["The perfect crystal gains by a distortion that a defect or a carrier set off in another calculation, so it is probably unstable at 0 K, and these numbers are for the undistorted form.", "Charges from +4 to +2 were calculated, in a supercell of 63 atoms whose images lie 10.8 Å apart. There, at one mean-value k-point, away from Γ, VASP relaxed a range of defect structures with PBEsol, and then, with r²SCAN, the best at each charge that the defect held. A relaxation stops, often at its first step in the second functional, once it is predicted to gain under 4 meV more in the first or 8 meV in the second, and that gain is counted. One that runs out of steps may have up to 50 meV left. The size correction (after Kumagai and Oba) uses a static permittivity of 16 to 92 by axis.", "Aligned by the mean electrostatic potential, HSE06's valence-band top lies 0.69 eV below r²SCAN's, and its conduction-band bottom 0.33 eV above r²SCAN's, whose gap is 4.25 eV with the supercell's settings. These values leave out spin–orbit coupling, which hardly changes the ground state's gap. Unless it is said below, a deep level stays put while those edges move, so its depth changes by that edge's shift.", "The level (+4/+2) takes more than one electron at once, but there the charge +3 lies 0.05 eV higher, so near that a negative U isn't shown. It isn't known whether the defect can turn negative.", "At a charge of +4, it has 5 O at 1.93 to 2.15 Å, and one Sr atom has moved 1.0 Å away from it. At a charge of +2, it has 4 O at 2.01 to 2.11 Å, and one Sr atom has moved 1.9 Å away from it.", "These energies put the crystal 25 meV per atom above its competing phases of other formulas, which is within the functional's error, so it is taken as level with them, which narrows the chemical potentials' range or fixes them. From its element at 0 K, whatever else that would form, it costs 0.41 eV less.", "At a charge of +2 the defect can capture a hole from the valence-band top, which frees 3.86 eV. The atoms then move, and give 1.15 eV to phonons, so the emission peaks at 2.71 eV. Of that relaxation, 0.65 eV is the correction for the cell's size, mostly for the ions' polarisation beyond it. The motion and its forces are only those within the cell. By the forces that set off that motion, the phonons' mean energy is 47 meV, and so the Huang–Rhys factor is 24. That makes the band 0.55 eV wide at half its height in the cold, and 0.65 eV at 300 K. The two states' parabolas cross 1.6 eV up, which is the classical barrier to capture without light. The atoms can also come to rest in another structure, as the check of that charge shows. Any error in HSE06's gap passes into these energies. This capture is at the level (+3/+2), 3.86 eV above the valence-band top and 1.41 eV below the conduction-band bottom. That isn't among the levels above, since the state at a charge of +3 misses being stable by 0.05 eV where it comes nearest. In that state, with one unpaired electron and 64% of the atoms' spin on one Hf, it has 5 O at 2.07 to 2.16 Å, and one Sr atom has moved 1.5 Å away from it. One pair of parabolas doesn't describe a move with two such ends, so the phonons' energy, the Huang–Rhys factor, the width and the barrier can't be trusted. This isn't the light of a transition within Hf's own d or f shells, which wasn't calculated. The hole is taken from its band's edge, though by this method it first traps itself in this crystal, by 0.80 eV, which would lower the zero-phonon line by as much. In our tests in GaN, this method's emission peaks were 0.15 to 0.9 eV too low.", "Where Hf has a partly filled d or f shell, its levels are less sure, since r²SCAN misplaces such a shell. Its structures include those of a second search, for the crystal's doping limits, which chooses its own starting structures and charges. As a check on the capture, its final charge was relaxed in r²SCAN from the initial charge's structure. It ended in another structure, 0.02 eV below the state that is counted, or 0.14 eV above it with the size correction. The values leave that gain out.", "These further numbers aren't settled. With a calculated band mass of 0.52 free-electron masses, a hydrogen-like model would bind the electron at a charge of +1 by roughly 0.011 eV.", "Whether a charge more negative than +2 is stable isn't known, since that turns on an energy that this method can't give.", "These numbers aren't settled, and are only for information. With the Fermi level at the valence-band top, the formation energy came out at 1.74 eV or less at a charge of +1 and 7.00 eV or less at 0. A bound isn't a run's energy, but that of the next charge with a weakly bound carrier added.", "O₂ is taken as no richer than at 1000 K and 1 bar, and all else is at 0 K. With the Fermi level less than 2.83 eV above the valence-band top its energy is below zero, so it would form until it had pushed the Fermi level back.", "Each charge's spin was chosen at a k-point that splits degenerate levels, and in PBEsol unless another came close there, so a higher one may be the true one. Only its likeliest places were calculated, so a lower one may have been missed. Only the nearest neighbours are listed, so longer bonds may be left out. HSE06 often makes so wide a gap too narrow, by a few tenths of an eV or, in the widest, by over 2 eV, so levels may lie further from one edge or both than is given, and one just inside the true gap may be missed. The edges' error also passes into the formation energies of charged states, and of those with a shallow or localised carrier.", "The remaining notes are on the crystal's structure and ground state.", "Another structure of this formula, one from the Materials Project in space group P4_2/ncm, lies 13 meV per atom below the crystal."], "on_the_method": {"known_error": "This sort of defect wasn't checked systematically, but donors' levels deeper than 0.1 eV were 0.4 eV from measured ones on average, and anion vacancies' 0.6 eV; formation energies were 0.5 eV off for Schottky and Frenkel pairs, nearly all in halides, and a like calculation of neutral oxygen vacancies was 0.8 eV off."}}, "run_times": {"this_property": ["Our DFT code, r²SCAN single point (7 atoms, 100 k-points): 8 s on 4 vCPUs (AMD EPYC).", "Our DFT code, HSE06 single point with band energies (7 atoms, 75 k-points, bands at 3 k-points): 24 s on 16 vCPUs (AMD EPYC).", "Our DFT code, r²SCAN single point with band energies (7 atoms, 243 k-points, bands at 4 k-points): 8 s on 4 vCPUs (AMD EPYC).", "Our DFT code, r²SCAN DFPT Γ-point phonons, permittivity and Born charges with their ground state (7 atoms, 100 k-points, further k-points of its own for the field's response): 38 s on 4 vCPUs (AMD EPYC).", "pydefect, finite-size charge corrections, 16 runs: 2 to 3 s each on 4 vCPUs, summing to 39 s.", "A calculation may also rest on runs that weren't added for it.", "Its runs, timed or not, include those on the perfect crystal, and any on an element, but not those behind its hull of competing phases."]}}